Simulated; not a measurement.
{"formula": "Ti6RhPt5", "space_group": "C2/m", "property": "Bader charges", "method": {"name": "r²SCAN, with Bader's analysis of the density", "program": "our DFT code", "known_error": "In our tests on over 100 crystals, our DFT code's and VASP's mean charges of an element differed by 0.01 e in the median, and by about 0.3 e at most, in perchlorates, where our DFT code's match a calculation with all the electrons."}, "notes": ["Sites are numbered by element in the order of the structure's list, and are given only where an element's atoms differ by 0.05 e or more.", "A Bader charge is not an oxidation state: in a salt it's usually smaller, and in an alloy it also counts how the atoms share the space.", "Our own script averages the atoms' charges, and gives any maximum of the density on a bond between two like atoms of a non-metal or metalloid to those atoms.", "Electrons between the atoms, as in an electride, count as an atom's unless the density has a maximum there.", "The values leave out spin–orbit coupling.", "The remaining notes are on the crystal's structure and ground state.", "r²SCAN can give a metal moments that are too large, or that the real one lacks, and can choose the wrong order."], "structure": {"cell": {"a": 13.646, "b": 5.656, "c": 4.751, "beta": 92.58}, "sites": [["Ti", "4g", 0, 0.248, 0], ["Ti", "8j", 0.1655, 0.2489, 0.6627], ["Rh", "2c", 0, 0, 0.5], ["Pt", "2d", 0, 0.5, 0.5], ["Pt", "4i", 0.1666, 0, 0.1644], ["Pt", "4i", 0.3338, 0, 0.8347]], "relaxed_in": "r²SCAN", "starting_structure": "a calculated one from the Alexandria database"}, "values": {"mean_charges_e": {"Ti": 1.41, "Rh": -1.1, "Pt": -1.47}, "charges_of_unlike_sites_e": {"Pt1": -1.54, "Pt2": -1.48, "Pt3": -1.42}, "mean_basin_volumes_Å3": {"Ti": 9.8, "Rh": 18.9, "Pt": 21.1}}, "ground_state": {"method": "r²SCAN", "program": "our DFT code", "energy_above_hull_meV_per_atom": 18, "magnetic_order": "antiferromagnetic"}, "run_times": {"this_property": ["Our DFT code, r²SCAN single point with Bader charges (24 atoms, 288 k-points, spin-polarised): 2.1 min on 16 vCPUs (Intel Xeon)."]}}